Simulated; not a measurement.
{"formula": "BaPd2InGa", "space_group": "P4/nmm", "property": "barrier to an atom's migration", "of": {"atom": "Ba", "mechanism": "vacancy", "path": "the easiest"}, "method": {"name": "r²SCAN in a supercell, on paths from nudged elastic bands in the learned potential PET-MAD", "program": "The DFT code, with UPET 0.3.1 and ASE 3.30 for the paths", "known_error": ""}, "notes": ["The barrier is the least energy, above the lowest form of one isolated vacancy, at which the hops that were found join into an endless path. The energy to make the vacancy, its binding to other defects, and zero-point motion are left out.", "The supercell has 80 atoms and repeats every 13.0 Å, with the crystal's lattice held. The vacancy is neutral, since the crystal is a metal.", "The potential's own figures and the size corrections come from structures that the learned potential PET-MAD relaxed and DFT didn't. The potential was trained on r²SCAN.", "Each energy has its own size correction, for the strain between the defect and its periodic copies, which the potential finds in a cell of 320 atoms.", "The search follows a limited number of forms and hops, and can miss a lower path.", "Fixed settings of the search for hops, unless a run says otherwise: BFGS relaxes the defect's forms to 0.015 eV/Å or for 150 steps, whichever comes first. Each hop is first relaxed halfway along, in up to 5 of the roomiest ways past the atoms in between. Only hops that may bear on a barrier, and a few more, get a band, by one of those ways. Another way gets one only if its middle lies below that band's top, so a lower way can be missed. A band starts with 5 to 9 images between its ends, and has springs of 1 eV/Å² and the improved tangent. FIRE moves it to 0.3 eV/Å or for 25 steps, and then, with its top image climbing and looser limits for the others, to 0.04 eV/Å or for 80 steps. A band that passes a resting place is split there. A top image that hasn't settled is then moved on its own, by BFGS. A hop is given up if its ends relax to other places, if over 0.12 eV/Å is left on its top image, or if an atom jumps over 2.2 Å between images. In a larger cell BFGS relaxes each form and saddle to 0.01 eV/Å or for 110 steps, with a saddle kept from moving along its unstable mode, or along its band if none is found. It counts as lost there if its fastest atom's distance to one of its 4 nearest neighbours changes by over 0.3 Å. Any band still running 120 minutes into the search is stopped, and so is any relaxation at 180 minutes.", "Fixed settings of the denser bands in PET-MAD: up to 12 hops that still have no saddle, and may decide the easiest path or the barrier that was asked for, get such bands from two starts, and keep the lower. Those have 7 to 35 images between their ends, whatever number the run has set, and springs of 5 eV/Å². FIRE moves them whole for up to 250 steps, and only then do their top images climb, by BFGS. They are given up 220 minutes into the search, and in this potential the search's other two limits on time are 180 minutes longer than usual.", "Fixed settings of DFT's correction of a hop: it takes up to 10 quasi-Newton steps, which start from the potential's force constants and move no atom over 0.2 Å. They end once the next is predicted to change the energy by under 0.02 eV, or 0.06 after the last that is allowed, and that change is added. A saddle whose first forces reach 0.15 eV/Å (rms) is also tested by a step off it, if any step is left."], "caution": "Some of these results are doubtful; see the notes after them.", "values": {"barrier_eV": 2.07, "path_crosses_the_crystal": "in the ab plane", "hops_calculated_in_DFT": [{"between": "two Ba sites", "length_Å": 4.6, "direction": "along a", "saddle_above_the_lowest_form_eV": 2.07}], "neighbours_of_the_moving_atom": {"at_the_limiting_saddle": "3 Pd at 2.86 to 3.03 Å, 2 Ga at 3.13 to 3.19 Å and 1 In at 3.30 Å", "nearest_other_atom_there": "Pd at 3.74 Å", "nearest_Pd_there_had_they_not_moved": "2.23 to 3.03 Å", "nearest_Pd_when_it_is_on_its_lattice_site": "8 at 3.41 to 3.49 Å"}, "size_correction_in_the_barrier_eV": -0.05, "by_the_learned_potential_alone": {"barrier_eV": 2.27, "energies_along_the_limiting_hop_without_size_correction_eV": [0.0, 0.3, 0.8, 1.46, 2.05, 2.32, 2.04, 1.45, 0.81, 0.31, 0.0], "limiting_hop_bows_by_Å": 0.5}}, "structure": {"origin_choice": 2, "cell": {"a": 4.595, "c": 10.77}, "sites": [["Ba", "2c", 0.25, 0.25, 0.2337], ["Pd", "2a", 0.75, 0.25, 0], ["Pd", "2c", 0.25, 0.25, 0.6484], ["In", "2b", 0.75, 0.25, 0.5], ["Ga", "2c", 0.25, 0.25, 0.8925]], "relaxed_in": "r²SCAN", "starting_structure": "a calculated one from the Open Quantum Materials Database"}, "ground_state": {"method": "r²SCAN", "program": "dft", "energy_above_hull_meV_per_atom": 31, "magnetic_order": "none"}, "notes_on_the_results": {"notes": ["For the vacancy, DFT's energy is that of a structure which the potential relaxed and DFT didn't, since DFT's forces on it were already small. Only hops between Ba's own sites were tried, though in an alloy a path through another element's may be lower.", "On the potential's vacancy and saddle, r²SCAN found forces of 0.05 eV/Å (rms). Relaxing the saddle in r²SCAN moved atoms by up to 0.08 Å. That took 1 step for the saddle.", "Of 6 candidate hops, the potential has a finished band for 4. With no correction for the cell's size, it has the limiting hop's top at 2.32 eV. The lowest hops that this calculation left to the potential are one of 6.59 Å along ⟨111⟩, with its top at 3.80 eV; one of 5.99 Å along ⟨111⟩, at 4.21 eV; one of 9.26 Å, at 5.29 eV. Those with no finished band include one of 8.84 Å, whose roughly relaxed middle lies at 3.33 eV.", "Joining hops into one network in all three directions takes 4.01 eV without a size correction, by a calculation that rests partly on structures which only the potential relaxed.", "In the supercell the potential has 2.32 eV for the saddle that limits its own easiest path, and on the same structures, with no atom moved, a second potential, PET-OMat, has 2.50 eV."]}, "run_times": {"this_property": ["The learned potential PET-MAD, relaxations and nudged elastic bands for a vacancy's hops, then single points of the smaller cell in PET-OMat (79 atoms, at least 4 paths, minima and saddles relaxed again with 319 atoms): 85 min on 16 vCPUs (Intel Xeon).", "The learned potential PET-MAD, finite-difference Hessian to precondition DFT's steps, 2 runs (79 atoms): 43 to 46 s each on 4 vCPUs (Intel Xeon).", "r²SCAN single point, 3 runs (79 atoms, 32 k-points): 90 s to 4.2 min each on 16 vCPUs (Intel Xeon), summing to 9.1 min.", "Together these used 25 vCPU-hours."]}}